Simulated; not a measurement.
{"formula": "BaNiReO6", "space_group": "C2", "property": "a calculation that gave no result", "of": {"calculation": "magnetocrystalline anisotropy", "settings": {"functional": "r2SCAN", "self-consistent": false}}, "method": {"name": "magnetocrystalline anisotropy, for the crystal as relaxed in r²SCAN+U (U = 2.4 eV on Ni)", "program": "dft"}, "notes": ["The remaining notes are on the crystal's structure and ground state.", "In our tests on oxides, the gap in r²SCAN with a U missed measured ones by 0.5 eV on average, and was about as often too wide as too narrow.", "r²SCAN+U can choose the wrong magnetic order, or give one to a crystal that really has none."], "caution": "The crystal's structure or ground state is in some doubt; see the notes after the results.", "structure": {"cell": {"a": 5.242, "b": 8.769, "c": 5.666, "beta": 92.13}, "sites": [["Ba", "2a", 0, 0, 0], ["Ni", "2b", 0, 0.6793, 0.5], ["Re", "2b", 0, 0.3428, 0.5], ["O", "4c", 0.1089, 0.517, 0.6848], ["O", "4c", 0.1765, 0.2227, 0.71], ["O", "4c", 0.2014, 0.824, 0.6741]], "relaxed_in": "r²SCAN+U (U = 2.4 eV on Ni)", "starting_structure": "a calculated one from the Alexandria database"}, "ground_state": {"method": "r²SCAN+U", "program": "dft", "energy_above_hull_meV_per_atom": 95, "magnetic_order": "ferromagnetic", "kind_of_order_is_decided_in_this_method": false}, "notes_on_the_results": {"notes": ["The anisotropy is not settled, since second variation couldn't be solved, and self-consistent runs alone aren't made for an order of so low a symmetry. The finest k-mesh has 81 points, with a smearing of 0.05 eV.", "The remaining notes are on the crystal's structure and ground state.", "The magnetic order is undecided, since the lowest states are too close to rank with confidence.", "The gap depends on the order: in r²SCAN+U and on the same k-points, another state, with opposed spins and no net moment, has a gap that is 0.14 eV wider."]}, "run_times": {"this_calculation": ["r²SCAN single point with force-theorem magnetic anisotropy, stopped by an error (9 atoms, 81 k-points, spin-polarised): 74 s on 16 vCPUs (Intel Xeon).", "r²SCAN single point (9 atoms, 81 k-points, spin-polarised): 26 s on 4 vCPUs (Intel Xeon).", "pymatgen, Ewald sums of magnetic dipoles: 1 s on 4 vCPUs (AMD EPYC).", "Together these used 22 vCPU-minutes."]}}